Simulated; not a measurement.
{"formula": "K4Nb2S11", "space_group": "Pca2_1", "property": "the gap in a hybrid that is tuned to an exact condition in this crystal", "method": {"name": "an optimally tuned hybrid, starting from the crystal as relaxed in r²SCAN+rVV10", "program": "Our DFT code; Quantum ESPRESSO 7.5 and the patched development version 8.0dev_s227 for the tuning; Wannier90 4.0.3", "run_in": "an optimally tuned hybrid with r²SCAN's spin–orbit coupling", "in_general": "It is a PBE-based variant of Wing et al.'s hybrid (arXiv:2012.03278). Exact exchange has a share 1/ε∞ at long range. At short range it is tuned until removing an electron from a valence Wannier function costs its level's depth. Elements beyond Ni bring spin–orbit coupling. On 16 simple solids' measured cells, ours missed measured gaps by 0.13 eV on average, 0.4 at worst, allowing for omitted zero-point motion. Quantum ESPRESSO gives the energies, Wannier90 the function, pydefect the images' term and our DFT code the bands. Our own scripts find the share and the function's level and spread, and take spin–orbit coupling and off-mesh edges from a simpler hybrid.", "caveats": ["With r²SCAN's permittivity in place of a hybrid's, this version's gaps lay 0.1 eV under the published method's on average in 16 solids, and 0.3 eV under at most."]}, "notes": ["The crystal as relaxed in r²SCAN+rVV10 was calculated, with no atom moved, in a hybrid based on PBE whose share of exact exchange changes smoothly with the distance between electrons, from one value to another, and is half-way at 1.3 Å. That distance, set by a range parameter of 0.2 per bohr, is held fixed. Quantum ESPRESSO and Wannier90 tuned the share, and our DFT code gave the bands.", "The share at short range was tuned on a Wannier function of the topmost isolated valence bands (29 per formula unit), the one whose mean level was highest in a first trial. Its centre is at S, and its spread is 2.29 Å²."], "caution": "Some of these results are doubtful; see the notes after them.", "values": {"band_gap_by_the_optimally_tuned_hybrid_in_eV": 2.93, "excess_of_the_least_direct_gap_over_the_band_gap_by_the_optimally_tuned_hybrid_in_eV": null, "tuned_share_of_exact_exchange_at_short_range_in_%": 27.2, "spread_of_the_Wannier_function_that_it's_tuned_on_in_Å²": 2.29}, "structure": {"cell": {"a": 13.093, "b": 7.417, "c": 17.83}, "sites": [["K", "4a", 0.038, 0.2102, 0], ["K", "4a", 0.0853, 0.1824, 0.2973], ["K", "4a", 0.2121, 0.8024, 0.1504], ["K", "4a", 0.226, 0.6494, 0.8983], ["Nb", "4a", 0.0635, 0.259, 0.7453], ["Nb", "4a", 0.1211, 0.2046, 0.5562], ["S", "4a", 0.0192, 0.4737, 0.6432], ["S", "4a", 0.0221, 0.0237, 0.6498], ["S", "4a", 0.0478, 0.7609, 1.0016], ["S", "4a", 0.0608, 0.4025, 0.4502], ["S", "4a", 0.0836, 0.7463, 0.309], ["S", "4a", 0.1023, 0.5817, 0.7313], ["S", "4a", 0.1636, 0.0113, 0.8003], ["S", "4a", 0.184, 0.2559, 0.8538], ["S", "4a", 0.1904, 0.9745, 0.493], ["S", "4a", 0.2355, 0.415, 0.0725], ["S", "4a", 0.2473, 0.2347, 0.6604]], "relaxed_in": "r²SCAN+rVV10", "starting_structure": "a measured one from the Crystallography Open Database"}, "notes_on_the_results": {"notes": ["At long range the share is 22.1%, the inverse of the electronic permittivity, which by perturbation theory in r²SCAN is 4.53, the mean of the principal values 4.34, 4.36 and 4.89.", "In exact theory, taking an electron out of the highest filled level costs just that level's depth. A solid's bands are too spread out to show whether a hybrid obeys this, so it is asked of the function. In a cell of 136 atoms, with 0.29 eV added for the hole's periodic images, taking the electron out cost 0.04 eV more than the depth at a share of 25%, and 0.04 eV less than the depth at a share of 29%. A straight line through those gives the tuned share, 27.2%. An error of a tenth in the images' term would move that by 1.4 points.", "Band gap in the tuned hybrid, with r²SCAN's change from spin–orbit coupling: 2.93 eV. Without the coupling the band gap is 2.93 eV, direct, at the zone-boundary point k = (0, 0.5, 0). Here k is in the reciprocal axes of the conventional cell.", "The hybrid's own run with the coupling didn't finish, so the change that the coupling makes is r²SCAN's. Where that change is large, the gap may be up to 0.2 eV too wide. Whether it is direct with the coupling isn't known."], "on_the_method": {"caveats": ["The hybrid's own run with the coupling didn't finish, so the change that the coupling makes is r²SCAN's. Where that change is large, the gap may be up to 0.2 eV too wide."]}}, "run_times": {"this_calculation": ["Our DFT code, r²SCAN DFPT permittivity and Born charges with their ground state (68 atoms, 8 k-points, further k-points of its own for the field's response): 1.7 min on 16 vCPUs (AMD EPYC).", "pydefect, image-charge correction: 2 s on 4 vCPUs (Intel Xeon).", "Our DFT code, PBE0 single point with band energies (68 atoms, 4 k-points, bands at 7 k-points): 65 min on 32 vCPUs (AMD EPYC).", "Our DFT code, range-separated hybrid single point (68 atoms, 4 k-points): 4.2 min on 32 vCPUs (AMD EPYC).", "Our DFT code, r²SCAN+SOC single point with band energies (68 atoms, 4 k-points, with a search for the band edges over many further k-points): 1.9 min on 16 vCPUs (AMD EPYC).", "Our DFT code, check of an input that wasn't run, unfinished: 28 s on 32 vCPUs (AMD EPYC).", "Our DFT code, r²SCAN single point, 2 runs (68 atoms): 29 s (6 k-points) and 45 s (45 k-points) on 16 vCPUs (AMD EPYC).", "Our DFT code, r²SCAN single point with band energies, 2 runs (68 atoms, 6 k-points): 69 s (bands at 31 k-points) and 2.0 min (bands at 29 k-points) on 16 vCPUs."]}}